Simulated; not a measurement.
{"formula": "CaV4O10", "space_group": "Pmm2", "property": "magnetic ground state among collinear orders", "method": {"name": "r²SCAN+U (U = 1 eV on V)", "program": "dft", "known_error": "On oxides and halides with a U in our tests, it told rightly whether a magnet has a net moment or is an antiferromagnet in 158 of 184, missed measured ordered moments by 0.3 μB on average, and gave an order to 10 of 11 that really have none."}, "notes": ["The moments are spins alone, and a site's is that within a sphere whose radius is about 0.4 of its atom's shortest bond.", "A label such as V2 counts that element's sites, in the structure's order.", "A U can give moments to a compound with one d electron that really has none, as it does the metal SrVO₃, and VO₂, whose ions really pair."], "caution": "Some of these results are doubtful; see the notes after them.", "structure": {"cell": {"a": 3.578, "b": 11.288, "c": 4.812}, "sites": [["Ca", "1a", 0, 0, 0], ["V", "2g", 0, 0.3491, 0.2212], ["V", "2h", 0.5, 0.1553, 0.4619], ["O", "1b", 0, 0.5, 0.3264], ["O", "1c", 0.5, 0, 0.3101], ["O", "2g", 0, 0.1768, 0.3202], ["O", "2g", 0, 0.3501, 0.8943], ["O", "2h", 0.5, 0.1276, 0.7979], ["O", "2h", 0.5, 0.3217, 0.3336]], "relaxed_in": "r²SCAN+U (U = 1 eV on V)", "starting_structure": "a calculated one from the Alexandria database"}, "values": {"magnetic_order": "antiferromagnetic", "kind_of_order_is_decided_in_this_method": true, "net_moment_μB_per_formula_unit": 0.0, "site_moments_μB": {"V2": [0.69, -0.69], "O5": [0.08, -0.08]}, "list_of_orders": [{"order": "the ground state's order (spins opposed in all of the V2–V2 pairs at 3.50 Å, all at 3.58 Å, all at 4.83 Å and none at 7.78 Å)", "energy_meV_per_magnetic_atom": -22}, {"order": "spins opposed in all of the V2–V2 pairs at 3.50 Å, all at 3.58 Å, all at 4.83 Å and all at 7.78 Å", "energy_meV_per_magnetic_atom": -22}, {"order": "spins opposed in all of the V2–V2 pairs at 3.50 Å, all at 3.58 Å, none at 4.83 Å and none at 7.78 Å", "energy_meV_per_magnetic_atom": -22}, {"order": "spins opposed in all of the V2–V2 pairs at 3.50 Å, none at 3.58 Å, none at 4.83 Å and all at 7.78 Å", "energy_meV_per_magnetic_atom": -17.1}, {"order": "parallel spins", "energy_meV_per_magnetic_atom": 0}]}, "ground_state": {"method": "r²SCAN+U", "program": "dft", "energy_above_hull_meV_per_atom": 37}, "notes_on_the_results": {"notes": ["By their coarse meshes of k-points, the list's energies can be several meV off.", "Learned potentials relaxed some other structures of this formula and put them higher, and DFT didn't calculate them, so one may still be lower.", "Spins are opposed in all of the V2–V2 pairs at 3.51 Å and in all at 3.58 Å.", "This is the lowest state found from 13 collinear starts. The list's distances and energies, per magnetic atom, are from rougher runs with fewer k-points, on the structure relaxed from parallel spins. With the two compared states relaxed and with the full k-points, this state lies 23 meV per magnetic atom below parallel spins. The list leaves out further states, from −17.0 up. In the list, the state at 0 is a metal. The atoms that count as magnetic here are half of the V.", "The electrons with a U may settle in several states, and this is the lowest that a search found in this cell."]}}